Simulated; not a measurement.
{"formula": "Na2NiSeS", "space_group": "Cmc2_1", "property": "effective masses", "method": {"name": "r²SCAN without spin–orbit coupling or phonons, as the bare bands' conductivity masses, averaged over each edge's carriers at 300 K", "program": "The DFT code and BoltzTraP2 26.3.1", "known_error": "We have no test on the edges of a gap that may lie between d levels, whose masses depend strongly on the functional."}, "notes": ["A carrier's mass is the harmonic mean over directions.", "The distance to the next band is the least at one k-point, among the states within 0.1 eV of the edge.", "Coordinates of k are in the reciprocal axes of the conventional cell."], "caution": "Some of these results are doubtful; see the notes after them.", "structure": {"cell": {"a": 3.436, "b": 10.611, "c": 10.883}, "sites": [["Na", "4a", 0, 0.0628, 0], ["Na", "4a", 0, 0.3292, 0.2148], ["Ni", "4a", 0, 0.3721, 0.8622], ["Se", "4a", 0, 0.2159, 0.4801], ["S", "4a", 0, 0.0475, 0.2571]], "relaxed_in": "r²SCAN", "starting_structure": "a calculated one, made by putting other elements into a structure from the Materials Project or the Crystallography Open Database and relaxing it with the learned potential PET-OMat"}, "values": {"electron_mass_mₑ": 0.85, "electron_masses_by_direction_mₑ": {"along a": 0.35, "along c": 2.0, "along b": 6.9}, "electron_density_of_states_mass_mₑ": 3.4, "effective_density_of_conduction_states_at_300_K_per_cm3": 1.5e+20, "conduction_bottom_at": "near k = (0.25, 0.25, 0)", "distance_to_the_next_conduction_band_eV": 0.08, "hole_mass_mₑ": 2.9, "hole_masses_by_direction_mₑ": {"along a": 1.9, "along b": 3.6, "along c": 4.2}, "hole_density_of_states_mass_mₑ": 4.0, "effective_density_of_valence_states_at_300_K_per_cm3": 2e+20, "valence_top_at": "zone-boundary point k = (0, 1, 0)", "distance_to_the_next_valence_band_eV": 0.0}, "ground_state": {"method": "r²SCAN", "program": "dft", "energy_above_hull_meV_per_atom": 36, "magnetic_order": "none"}, "notes_on_the_results": {"notes": ["The gap of these bands, 0.81 eV, is well under HSE06's with spin–orbit coupling, 2.13, but HSE06 can overstate the gaps of such compounds, so either may be the nearer.", "The remaining notes are on the crystal's structure and ground state.", "At its size, the gap in r²SCAN is typically 20 to 40% too narrow, by our tests, and can be under half the real one."]}, "run_times": {"this_property": ["r²SCAN single point with band energies, 2 runs (10 atoms, 108 k-points): 30 s (bands at 66 k-points) and 37 s (bands at 1 k-point) on 4 vCPUs (Intel Xeon).", "r²SCAN single point with band energies, 5 runs (10 atoms, 108 k-points): from 14 s (bands at 288 k-points) to 36 s (bands at 320 k-points) on 16 vCPUs, summing to 2.1 min.", "BoltzTraP2, band interpolation and Boltzmann transport (10 atoms, 4 bands, 833 irreducible k-points): 31 s on 4 vCPUs (AMD EPYC).", "Together these used 41 vCPU-minutes."]}}